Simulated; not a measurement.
{"formula": "TaCoSn", "space_group": "F-43m", "property": "Bader charges", "method": {"name": "r²SCAN, with Bader's analysis of the density", "program": "our DFT code", "known_error": "In our tests on over 100 crystals, our DFT code's and VASP's mean charges of an element differed by 0.01 e in the median, and by about 0.3 e at most, in perchlorates, where our DFT code's match a calculation with all the electrons."}, "notes": ["A Bader charge is not an oxidation state: in a salt it's usually smaller, and in an alloy it also counts how the atoms share the space.", "Our own script averages the atoms' charges, and gives any maximum of the density on a bond between two like atoms of a non-metal or metalloid to those atoms.", "The values leave out spin–orbit coupling.", "The remaining notes are on the crystal's structure and ground state.", "In an intermetallic compound, boride, carbide or silicide of a transition metal, the gap in r²SCAN can be too wide as well as too narrow."], "values": {"mean_charges_e": {"Ta": 1.19, "Co": -1.11, "Sn": -0.08}, "mean_basin_volumes_Å3": {"Ta": 15.9, "Co": 15.5, "Sn": 20.4}}, "structure": {"cell": {"a": 5.919}, "sites": [["Ta", "4a", 0, 0, 0], ["Co", "4c", 0.25, 0.25, 0.25], ["Sn", "4b", 0.5, 0.5, 0.5]], "relaxed_in": "r²SCAN", "starting_structure": "a calculated one from the Materials Cloud three-dimensional crystals database, as copied in the data set Massive Atomic Diversity"}, "ground_state": {"method": "r²SCAN", "program": "our DFT code", "energy_above_hull_meV_per_atom": 0, "magnetic_order": "none"}, "run_times": {"this_property": ["Our DFT code, r²SCAN single point with Bader charges (3 atoms, 9×9×9 k-mesh): 6 s on 4 vCPUs (AMD EPYC)."]}}